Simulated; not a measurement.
{"formula": "BiO(IO3)", "space_group": "Pca2_1", "property": "the band gap in LAK, TASK, mTASK or HLE17, semilocal stand-ins for a hybrid", "method": {"name": "a meta-GGA made for gaps, starting from the crystal as relaxed in r²SCAN+rVV10", "program": "VASP 6.6.1", "settings": {"functional": "HLE17"}, "run_in": "HLE17", "in_general": "Each meta-GGA is self-consistent on the ground state's structure and magnetic order, without spin–orbit coupling. Against measured gaps, our mean signed errors for s–p semiconductors and for insulators over 4.5 eV were: TASK +0.1 and −0.5 eV, mTASK +0.4 and +0.5, LAK −0.2 and −2.4, HLE17 −0.3 and −1.7, and r²SCAN −0.6 and −2.5. All were low for oxides with empty d shells, and TASK averaged −0.7 in oxides and fluorides. VASP gives the levels, and our own scripts find the band edges. Any check in GPAW calls Libxc through a wrapper of our own for LAK and HLE17, and makes some of its PAW files afresh.", "caveats": ["HLE17's authors scaled its exchange and correlation empirically, partly to match semiconductors' measured band gaps, and this crystal may have been among those used."]}, "values": {"band_gap_in_HLE17_in_eV": 2.9, "excess_of_the_least_direct_gap_over_the_band_gap_in_HLE17_in_eV": 0.15}, "structure": {"cell": {"a": 5.621, "b": 11.016, "c": 5.702}, "sites": [["Bi", "4a", 0.016, 0.1102, 0], ["I", "4a", 0.0021, 0.368, 0.4776], ["O", "4a", 0.1177, 0.2189, 0.3859], ["O", "4a", 0.1531, 0.7017, 0.227], ["O", "4a", 0.2398, 0.001, 0.7359], ["O", "4a", 0.2418, 0.4315, 0.1342]], "relaxed_in": "r²SCAN+rVV10", "starting_structure": "a measured one from the Crystallography Open Database"}, "notes_on_the_results": {"notes": ["Band gap in HLE17, by VASP, on the structure that r²SCAN+rVV10 gave: 2.90 eV, indirect, from a point near k = (0.38, 0.5, 0) to the zone-boundary point k = (0, 0.5, 0). The least direct gap is 3.05 eV, at the zone-boundary point k = (0, 0.5, 0). Here k is in the reciprocal axes of the conventional cell.", "Band gap in r²SCAN+rVV10 itself, by our DFT code in the ground state: 2.77 eV, indirect, from a point near k = (0.41, 0.49, 0) to the zone-boundary point k = (0, 0.5, 0)."]}, "run_times": {"this_calculation": ["VASP, HLE17 ground state and band-edge search (24 atoms, 24 k-points): 18 min on 16 vCPUs (AMD EPYC)."]}}